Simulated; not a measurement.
{"formula": "TlDySe2", "space_group": "R-3m", "property": "infrared spectrum", "method": {"name": "r²SCAN+rVV10, from the harmonic vibrations at Γ and the Born charges, with the response to a field in r²SCAN", "program": "our DFT code", "known_error": "In our tests of r²SCAN on 200 measured infrared and Raman lines of 41 crystals, half of the frequencies were within 1.6% and nine in ten within 7%, soft ones worst, but no intensity was compared with a measurement; none of those tests used our PAW files with 4f in the core."}, "notes": ["By symmetry, the optical modes are A1g + Eg, seen in Raman spectra alone; and 2A2u + 2Eu, seen in infrared spectra alone.", "Only a few kinds of bond are examined in naming a mode's motion, so it may also stretch others.", "The lines are at their harmonic, transverse frequencies. Stability away from Γ wasn't calculated. Intensities are areas, averaged over directions and for a mole of the formula as it's written. A relative one has the largest as 100, and is null where symmetry forbids the line. Brackets give the direction of the field that is absorbed. Only the main shares of the kinetic energy are given.", "The values leave out spin–orbit coupling.", "The remaining notes are on the crystal's structure and ground state.", "Dy is calculated as trivalent, with its 4f electrons held in the core, so their moment and levels are left out. Its PAW file is pslibrary's, regenerated with an added f projector that was set by agreement with VASP.", "The gap in r²SCAN+rVV10 is typically 20 to 30% too narrow, by our tests.", "The ground state's values with spin–orbit coupling are our DFT code's without it, plus the changes that VASP finds in r²SCAN, since our DFT code can't add it with our PAW files that hold 4f electrons in the core."], "structure": {"cell": {"a": 4.127, "c": 23.085}, "sites": [["Tl", "3a", 0, 0, 0], ["Dy", "3b", 0, 0, 0.5], ["Se", "6c", 0, 0, 0.2353]], "relaxed_in": "r²SCAN+rVV10", "starting_structure": "a calculated one from the Materials Project"}, "values": {"infrared_active_lines": 4, "strongest_line_cm-1": 126, "its_intensity_km_per_mol": 655, "total_intensity_km_per_mol": 994, "highest_polar_longitudinal_frequency_cm-1": 200, "lines": [{"frequency_cm-1": 44, "symmetry": "Eu (⊥ c)", "relative_intensity": 3, "raman_active": false, "kinetic_energy": "Tl 61%, Dy 25%"}, {"frequency_cm-1": 67, "symmetry": "A2u (∥ c)", "relative_intensity": 22, "raman_active": false, "kinetic_energy": "Tl 59%, Se 33%"}, {"frequency_cm-1": 126, "symmetry": "Eu (⊥ c)", "relative_intensity": 100, "raman_active": false, "kinetic_energy": "Se 55%, Dy 44%", "motion": "stretches Dy–Se"}, {"frequency_cm-1": 133, "symmetry": "Eg", "relative_intensity": null, "raman_active": true, "kinetic_energy": "Se 100%"}, {"frequency_cm-1": 165, "symmetry": "A2u (∥ c)", "relative_intensity": 27, "raman_active": false, "kinetic_energy": "Dy 61%, Se 37%", "motion": "stretches Dy–Se"}, {"frequency_cm-1": 167, "symmetry": "A1g", "relative_intensity": null, "raman_active": true, "kinetic_energy": "Se 100%"}]}, "ground_state": {"method": "r²SCAN+rVV10", "program": "our DFT code", "energy_above_hull_meV_per_atom": 0, "magnetic_order_without_4f_moments": "none"}, "notes_on_the_results": {"notes": ["The Born charges, as means over directions and each element's atoms, are 2.20 for Tl, 3.75 for Dy and −2.98 for Se. A line's dipole needn't follow from the mean Born charges, since their principal values run from 1.69 to 3.22 for Tl and from 2.78 to 4.24 for Dy."]}, "run_times": {"this_property": ["Our DFT code, r²SCAN+rVV10 finite-difference Γ-point phonons with their ground state (4 atoms, 196 k-points): 63 s on 16 vCPUs (AMD EPYC).", "Our DFT code, r²SCAN DFPT permittivity and Born charges with their ground state (4 atoms, 196 k-points, 256-point k-mesh for the field's response in a reduced basis, 2,376-point k-mesh for the sum of the electric susceptibility): 4.0 min on 4 vCPUs (AMD EPYC).", "Together these used 33 vCPU-minutes."]}}